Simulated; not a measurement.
{"fragment": "Ta(HN(CH3)2)(N(CH3)2)2(NH2)", "formula": "TaC6H21N4", "face": "ε-TaN(10-11)", "about": "Part of a network of reactions for the thermal atomic layer deposition of TaN on itself. The slab was cut from the crystal at rev-vdW-DF2's lattice (a = 5.210, c = 2.913 Å), and is 9.2 Å thick, with its lowest 58% of atoms held and N outermost. In rev-vdW-DF2 it had the lowest surface energy of 12 endings with the film's own formula, of 4 low-index faces that aren't polar, each in its smallest cell. In rev-vdW-DF2's tests of this slab with Cl, CO and an adatom, a finer k-mesh than the energies' moved an energy of adsorption by up to 0.02 eV (0.7%), a wider cell (where the site was the same) by 0.006 eV (0.3%), and more held layers by 0.03 eV (1.1%), where the percentages are of those energies' mean size. Vibrations are taken on a rigid slab, so by the reduced mass the stretch of a bond to one of its N, other than H's, can be a quarter or more too low. The film is taken to be this form of the crystal, though it may grow in another, or be amorphous.", "method": "Plane-wave PAW DFT. rev-vdW-DF2 made the structures and vibrations, from starts that learned potentials proposed, and r²SCAN+rVV10, optB88-vdW and RPBE are single points on those structures. optB88-vdW is close kin to rev-vdW-DF2, so their agreement shows little, and RPBE has no dispersion, so it binds large fragments too weakly. A star marks what is adsorbed. Each fragment is alone in its cell on a clean face, where a film that grows is crowded and rough. Energies are electronic, with no zero-point energy unless they say so. The slab is Ta84N84, with its lowest 98 atoms held, in a cell of 1.96 nm² by 27.5 Å, with a dipole correction. Its k-mesh is 2×2 shifted for structures and 2×2 shifted for energies, which are extrapolated from a Gaussian smearing of 0.2 eV. Each energy had a search for lower electronic states. rev-vdW-DF2's also tested for a magnet, and the other methods have spin only where it found one. Free molecules and solids were relaxed in rev-vdW-DF2 too, in cells and meshes of their own, and each method has one cutoff for them and the slab. Atoms count as bonded within 1.22 times the sum of their covalent radii plus 0.1 Å, and hollows of different stacking aren't told apart. Wavenumbers are with the slab held still, so by the reduced mass the stretch of a bond to one of its atoms is too low, by up to about half where that atom is much the lighter.", "search": "The learned potential PET-MAD relaxed 112 starts, which were made by docking it at random sites. It then tried 96 changes to the lowest. Another learned potential relaxed 144 more starts. DFT relaxed 4 of the proposed structures.", "known_errors": ["Against 9 binding energies of H, O and small molecules on Ru, Rh and Ir, derived from measurements, the mean absolute error was 0.33 eV (29% of the mean size) in rev-vdW-DF2, 0.49 (43%) in r²SCAN+rVV10, 0.33 (29%) in optB88-vdW and 0.29 (25%) in RPBE. In rev-vdW-DF2, all of them were too strong. RPBE's error is mostly that of NH₃ and two alkanes, which it binds too weakly or not at all. In rev-vdW-DF2, 7 differences between them of over 0.2 eV (0.61 on average) were 25% off, and 100% had the right sign. So rev-vdW-DF2 missed our pass mark (0.2 eV and 25%, with differences under 50% off and 85% right in sign). Trends between faces are barely tested. No measured case had a halogen, a precursor or a large ligand, or was on Mo or a compound.", "In all 26 whole reactions that were checked against tabulated enthalpies (of metal halides, carbonyls and RuO₄), all four methods put the way from the gaseous precursor to the film too far uphill, by a mean 1.6 to 1.9 eV a molecule (47% to 57% of the mean size). Their spread doesn't show this error, and how it's shared among the steps is unknown.", "A random 75 early fragments were searched again, about three times as hard and from another seed. In rev-vdW-DF2 that found a state over 0.1 eV lower (3% of a mean formation energy) in 6 of them, by at most 0.8 eV. The larger ones among them had had about 50 to 65 starts on PET-MAD, where later ones have 112."], "first_starts_that_became_something_else_on_PET-MAD": {"Ta(N(CH3)2)2(NH2)* + HN(CH3)2*": 6, "Ta(HN(CH3)2)(N(CH3)2)2* + NH2*": 5, "Ta(HN(CH3)2)(N(CH3)2)(NH2)* + N(CH3)2*": 4, "Ta(N(CH3)2)(NH2)* + HN(CH3)2* + N(CH3)2*": 1}, "formation_energy_eV": {"reaction": "Ta(solid) + 6 CH4(g) + 4 NH3(g) → Ta(HN(CH3)2)(N(CH3)2)2(NH2)* + 7.5 H2(g)", "rev-vdW-DF2": 0.75, "r²SCAN+rVV10": 0.96, "optB88-vdW": 0.3, "RPBE": 4.99, "range": "4.69 eV, 268% of their mean size (0.66 eV without RPBE)", "signs": "agree"}, "in_rev-vdW-DF2": {"bonded": "Ta to 1 N and 4 Ta; N to 1 Ta (×3)", "bonds_to_the_slab_Å": {"Ta1–N(s)": [2.32], "Ta1–Ta(s)": [2.85, 3.01, 3.02, 3.14], "N16–Ta(s)": [2.22], "N25–Ta(s)": [2.2], "N30–Ta(s)": [2.31]}, "own_bonds_Å": {"Ta1–N6": 2.35, "C2–N6": 1.48, "N6–C8": 1.48, "Ta1–N16": 2.29, "C12–N16": 1.49, "N16–C17": 1.48, "Ta1–N25": 2.39, "C21–N25": 1.48, "N25–C26": 1.48, "Ta1–N30": 2.06}, "bader_charge_e": -0.2, "bader_charges_e": {"Ta1": 1.43, "C2": 0.29, "N6": -1.03, "C8": 0.3, "C12": 0.28, "N16": -1.18, "C17": 0.31, "C21": 0.29, "N25": -1.16, "C26": 0.29, "N30": -1.27}, "work_function_eV": {"clean": 4.27, "with_it": 3.15}, "d_band_centre_of_the_bonded_atoms_when_clean_eV": 0.9, "largest_move_of_a_slab_atom_Å": 0.24, "wavenumbers_cm-1": "68 69 83 90 93 132 137 138 162 166 170 185 212 220 235 240 256 259 270 278 299 317 337 350 356 380 404 418 442 444 517 534 559 645 660 699 868 884 889 976 996 998 1005 1047 1067 1073 1087 1090 1106 1123 1128 1178 1189 1194 1234 1370 1374 1381 1388 1402 1404 1408 1420 1423 1432 1435 1441 1446 1447 1451 1456 1462 1464 1476 1544 2857 2861 2875 2890 2918 2927 2928 2932 2938 2946 2979 2980 2993 3013 3014 3042 3049 3080 3329 3400 3467", "poses_and_their_eV_above_it_on_the_structures_mesh": [["Ta to 1 N and 4 Ta; N to 1 Ta (×3)", 0.0], ["Ta to 1 N and 4 Ta; N to 1 Ta (×2)", 0.02], ["Ta to 1 N and 4 Ta; N to 1 Ta (×2)", 0.09], ["Ta to 1 N and 4 Ta; N to 1 Ta (×2)", 0.14]], "structure_Å": "Ta1 0.00 0.00 1.32; C2 1.94 2.50 2.68; H3 2.89 2.62 3.22; H4 2.08 2.71 1.61; H5 1.21 3.21 3.09; N6 1.43 1.11 2.81; H7 2.22 0.52 2.52; C8 1.11 0.78 4.21; H9 0.34 1.46 4.58; H10 0.73 -0.25 4.27; H11 2.00 0.86 4.86; C12 -3.03 0.86 2.29; H13 -3.47 0.12 1.61; H14 -2.89 0.41 3.29; H15 -3.76 1.68 2.39; N16 -1.75 1.41 1.76; C17 -1.46 2.59 2.61; H18 -2.29 3.31 2.57; H19 -0.57 3.11 2.25; H20 -1.33 2.28 3.67; C21 2.64 -1.72 2.41; H22 2.47 -1.57 3.50; H23 3.29 -2.61 2.30; H24 3.20 -0.88 2.00; N25 1.35 -1.94 1.70; C26 0.81 -3.18 2.28; H27 0.42 -3.02 3.31; H28 0.04 -3.64 1.65; H29 1.61 -3.94 2.34; N30 -1.41 -1.48 1.58; H31 -2.36 -1.29 1.90; H32 -1.17 -2.42 1.89; Ta(s) 0.69 0.93 -1.28; Ta(s) -1.69 -1.45 -0.71; Ta(s) -1.90 1.81 -0.41; Ta(s) 1.58 -1.84 -0.48; N(s) 1.99 0.12 0.14"}, "run_times": ["a search for a fragment's poses with the learned potential PET-MAD (200 atoms): 1,785 s on 16 vCPUs (AMD EPYC).", "relaxations with a learned potential, and not DFT (200 atoms): 45 s on one shared H100.", "rev-vdW-DF2 relaxation of a slab, 5 runs (168 to 200 atoms): 202 to 6,626 s each on 16 vCPUs (AMD EPYC, Intel Xeon).", "a run of the DFT code that needed more memory, 3 runs (168 to 200 atoms): 312 to 635 s each on 16 vCPUs (AMD EPYC, Intel Xeon).", "rev-vdW-DF2 single point on a slab, with a search for lower electronic states, 3 runs (168 to 200 atoms): 742 to 890 s each on 32 vCPUs (AMD EPYC).", "r²SCAN+rVV10 single point on a slab, with a search for lower electronic states, 2 runs (168 to 200 atoms): 822 to 1,000 s each on 16 vCPUs (Intel Xeon).", "optB88-vdW single point on a slab, with a search for lower electronic states, 2 runs (168 to 200 atoms): 226 to 496 s each on 16 vCPUs (AMD EPYC, Intel Xeon).", "RPBE single point on a slab, with a search for lower electronic states, 2 runs (168 to 200 atoms): 165 to 431 s each on 16 vCPUs (AMD EPYC, Intel Xeon).", "rev-vdW-DF2 single point on a slab, with a search for lower electronic states (168 atoms): 192 s on 16 vCPUs (AMD EPYC).", "rev-vdW-DF2 force constants of an adsorbate by finite differences in the DFT code, 6 runs (200 atoms): 3,178 to 5,841 s each on 16 vCPUs (AMD EPYC, Intel Xeon)."]}